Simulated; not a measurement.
{"formula": "BaGdAuSe2S", "space_group": "Cmcm", "property": "Mössbauer parameters", "of": {"nucleus": "197Au"}, "method": {"name": "r²SCAN+rVV10", "program": "dft", "known_error": "Those of linear gold(I) were 11 to 38% too small, and those of square-planar gold(III) up to 1.9 mm/s off, most of all where the measured one is near zero. These runs use the DFT code's usual PAW data, as the ground state did."}, "notes": ["The hyperfine field rests on the calculated magnetic order, leaves out its orbital and dipolar parts, which can be as large, and isn't given as a value. It has hardly been tested at this nucleus, and may be several times off.", "Spin–orbit coupling is left out, which can move the gradients at and beside Gd and Au. In our tests it moved some heavy elements' by next to nothing, and Bi's in Bi₂Se₃ by over half.", "The gradients are those of the magnetic state, whose order, uneven filling of the orbitals or slight distortion can give a site a gradient or an asymmetry that the structure's symmetry forbids.", "The remaining notes are on the crystal's structure and ground state.", "The gap in r²SCAN+rVV10 is typically 20 to 30% too narrow, by our tests.", "r²SCAN+rVV10 can choose the wrong magnetic order, or give one to a crystal that really has none."], "values": {"sites": {"Au": {"isomer_shift_mm_per_s": null, "quadrupole_splitting_mm_per_s": -0.62, "Vzz_1e21_V_per_m2": -5.52, "asymmetry": 0.58, "Vzz_axis": "along c", "contact_hyperfine_field_T": null}}}, "structure": {"cell": {"a": 4.198, "b": 13.956, "c": 10.474}, "sites": [["Ba", "4c", 0, 0.2583, 0.25], ["Gd", "4a", 0, 0, 0], ["Au", "4c", 0, 0.5308, 0.25], ["Se", "8f", 0, 0.3584, 0.551], ["S", "4c", 0, 0.9261, 0.25]], "relaxed_in": "r²SCAN+rVV10", "starting_structure": "a calculated one from the Open Quantum Materials Database"}, "ground_state": {"method": "r²SCAN+rVV10", "program": "dft", "energy_above_hull_meV_per_atom": 13, "magnetic_order": "antiferromagnetic"}, "notes_on_the_results": {"notes": ["The parameters are for atoms at rest. Velocities are for the γ ray of 77.3 keV. The splitting has the sign of eQVzz, for the ground level's tabulated quadrupole moment Q of +547 mb (Stone, IAEA, INDC(NDS)-0833, 2021).", "At Au the isomer shift comes out as −1.30 mm/s.", "At Au the calculation gives a contact hyperfine field of size 0.3 T.", "By Löwdin's projections in the DFT code, Au's d orbitals hold 9.71 electrons, and dxy + dx²−y² − (dxz + dyz)/2 − dz² is +0.02, with z along the axis of Vzz. These counts move charge from anions to cations, so they compare only between sites with like neighbours, and to about 0.03 electron. A positive imbalance makes Vzz more positive, but uneven p orbitals, which aren't counted, often outweigh it.", "The isomer shift is against a source in Pt, from the density at the nucleus by a straight line that is fitted to the measured shifts of 12 sites. It misses those by nearly a fifth of their range, so the shift isn't given as a value."]}, "run_times": {"this_property": ["r²SCAN+rVV10 single point with electric field gradients (24 atoms, 72 k-points, spin-polarised): 2.1 min on 16 vCPUs (Intel Xeon).", "r²SCAN+rVV10 single point (24 atoms, 72 k-points, spin-polarised): 2.3 min on 16 vCPUs (Intel Xeon).", "Together these used 70 vCPU-minutes."]}}